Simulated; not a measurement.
{"formula": "Ba2GeTe2Se2", "space_group": "P2_1/m", "property": "point defect", "of": {"defect": "Ba vacancy", "site": ["Ba", "2e", 0.2292, 0.25, 0.5568]}, "method": {"name": "HSE06 supercell at one k-point, with the atoms held where r²SCAN+rVV10 left them after a search in PBEsol, and corrected for its size", "program": "VASP 6.6.1, with our DFT code for the band gap and the permittivities, and pydefect 0.10.1 for the correction", "known_error": "This sort of defect wasn't checked systematically, but donors' levels deeper than 0.1 eV were 0.3 eV from measured ones on average, and anion vacancies' 0.5 eV; it binds localised holes less deeply than our study in r²SCAN, by up to 2 eV in the widest gaps."}, "notes": ["Charges from +2 to −2 were calculated, in a supercell of 56 atoms whose images lie 12.3 Å apart. There, at one mean-value k-point, away from Γ, VASP relaxed 37 defect structures with PBEsol, and then, with r²SCAN+rVV10, the best at each charge that the defect held. A relaxation stops, often at its first step in the second functional, once it is predicted to gain under 4 meV more in the first or 8 meV in the second, and that gain is counted. One that runs out of steps may have up to 50 meV left. The size correction (after Kumagai and Oba) uses a static permittivity of 11.3 to 14.1 by axis. Of two sites it is on the one that is lowest at a charge of −2, by 0.26 eV in PBEsol. Its other charges were started only there, and on another site its levels may differ.", "Only the nearest neighbours are listed, so longer bonds may be left out.", "The remaining notes are on the crystal's structure and ground state.", "Without spin–orbit coupling, a narrow gap in r²SCAN+rVV10 of a compound of Sb, Te, Hg or Tl can be too wide as well as too narrow.", "With spin–orbit coupling a gap in r²SCAN+rVV10 is usually too narrow, so it needn't be nearer the real one than the gap without."], "caution": "Some of these results are doubtful; see the notes after them.", "structure": {"cell": {"a": 7.429, "b": 7.211, "c": 9.296, "beta": 108.36}, "sites": [["Ba", "2e", 0.219, 0.25, 0.0546], ["Ba", "2e", 0.2292, 0.25, 0.5568], ["Ge", "2e", 0.7856, 0.25, 0.1989], ["Te", "2e", 0.6062, 0.25, 0.3955], ["Te", "2e", 0.6144, 0.25, 0.9112], ["Se", "4f", 0.0039, 0.0041, 0.7458]], "relaxed_in": "r²SCAN+rVV10", "starting_structure": "a calculated one from the Materials Project"}, "values": {"host_band_gap_eV": 1.55, "stable_charges": [0, -2], "further_charges_may_be_stable": true, "transition_levels": [{"charges": "0/-2", "above_valence_band_eV": 0.46, "below_conduction_band_eV": 1.09}]}, "ground_state": {"method": "r²SCAN+rVV10", "program": "our DFT code", "energy_above_hull_meV_per_atom": 0, "magnetic_order": "none"}, "notes_on_the_results": {"notes": ["VASP then ran HSE06 on five of the defect's structures and on the perfect cell, with the atoms held. Those are the states that were stable in r²SCAN or might become so, and the hybrid hasn't tested any other charge. The valence-band top is the perfect cell's highest level, moved by r²SCAN's step from its k-point to the true top, and the gap of 1.6 eV is HSE06's by our DFT code. These values leave out spin–orbit coupling, which narrows the ground state's gap by 0.11 eV.", "As the Fermi level rises through the gap, the defect's charge goes from 0 to −2. (0/−2) lies 0.46 eV above the valence-band top and 1.09 eV below the conduction-band bottom. It takes more than one electron at once, but there the charge −1 lies 0.06 eV higher, so near that a negative U isn't shown. No positive state was found to be stable in the gap (though the crossing (+2/0) lies only 0.01 eV inside the valence band).", "Counting from the valence-band top, the study from r²SCAN+rVV10's energies, in the same gap, has (0/−1) unsettled at 0.07 eV; (−1/−2) at 0.60 eV. That study's energy at a charge of −1 isn't plain r²SCAN's, whose self-interaction tends to spread a carrier. The trapped hole's energy is taken from its orbital, as calculated in the same structure without that carrier.", "At a charge of −2, its 4 nearest Se (at first 3.30 to 3.35 Å away) move by under 0.05 Å on average, its 4 nearest Te (at first 3.57 to 3.79 Å away) move by up to 0.2 Å outwards and 0.1 Å inwards, and its nearest Ge (at first 3.88 Å away) moves about 0.05 Å inwards. At a charge of 0, one Te atom nearby moves 1.8 Å towards the site, and then has 1 Ge at 2.64 Å, 1 Te at 3.05 Å and 1 Ba at 3.51 Å, and 3 atoms have between them formed 2 Te–Te bonds of 3.05 to 3.31 Å.", "With self-interaction taken out, the study in r²SCAN traps a hole 0.60 eV from the valence-band top, at a charge of −1. Methods can differ by half an eV or more on such a carrier, even on one structure.", "At a charge of +2 and 0 at least one starting structure didn't settle, or rearranged the whole cell, and is left out. At a charge of 0 or above, the vacancy's holes can bond the anions around it in many ways. So further starting structures brought those anions together, or moved one towards the empty site. The most promising new structures, if any, were also relaxed in r²SCAN+rVV10, and count where it finds them clearly lower. A still lower one isn't ruled out."]}, "run_times": {"this_property": ["Our DFT code, r²SCAN single point (14 atoms, 24 k-points): 16 s on 4 vCPUs (AMD EPYC).", "Our DFT code, r²SCAN single point (14 atoms, 90 k-points): 15 s on 16 vCPUs (AMD EPYC).", "Our DFT code, r²SCAN single point with band energies (14 atoms, 24 k-points, bands at 75 k-points): 16 s on 16 vCPUs (AMD EPYC).", "Our DFT code, r²SCAN single point with band energies (14 atoms, 24 k-points, bands at 22 k-points): 26 s on 4 vCPUs (AMD EPYC).", "Our DFT code, HSE06 single point with band energies (14 atoms, 36 k-points, bands at 3 k-points): 3.2 min on 32 vCPUs (AMD EPYC).", "Our DFT code, r²SCAN single point with band energies (14 atoms, 40 k-points, bands at 4 k-points): 19 s on 4 vCPUs (AMD EPYC).", "Our DFT code, r²SCAN DFPT Γ-point phonons, permittivity and Born charges with their ground state (14 atoms, 60 k-points, further k-points of its own for the field's response): 3.7 min on 16 vCPUs (AMD EPYC).", "pydefect, finite-size charge corrections, 39 runs: 2 to 3 s each on 4 vCPUs, summing to 93 s.", "Its runs, timed or not, include those on the perfect crystal, and the semilocal search for the defect's structures."]}}